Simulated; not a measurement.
{"formula": "LaNi2Ga5", "space_group": "Immm", "property": "plasma frequency and Fermi velocity", "method": {"name": "r²SCAN", "program": "The DFT code and BoltzTraP2 26.3.1", "known_error": "In our tests on 28 metals, its plasma frequencies missed the measured ones by 13% in the median and were mostly too high, most of all in the magnets Fe and FeSn, at 1.7 and 2.6 times the measured."}, "notes": ["BoltzTraP2 interpolated the bands from 268 irreducible k-points. The sums over the Fermi surface are at 300 K, without spin–orbit coupling. The plasma frequency is Drude's, unscreened. All electrons are taken to have one mean free path λ, which isn't calculated. Correlations that make electrons heavier are left out."], "values": {"plasma_frequency_eV": 4.98, "rms_fermi_velocity_1e5_m_per_s": 7.12, "resistivity_times_mean_free_path_1e-16_ohm_m2": 15.0, "lowest_plasma_frequency_eV": 4.29, "highest_plasma_frequency_eV": 5.37, "resistivity_times_mean_free_path_along_best_axis_1e-16_ohm_m2": 12.6, "resistivity_times_mean_free_path_along_worst_axis_1e-16_ohm_m2": 19.1}, "structure": {"cell": {"a": 4.021, "b": 6.897, "c": 9.697}, "sites": [["La", "2a", 0, 0, 0], ["Ni", "4j", 0.5, 0, 0.2662], ["Ga", "2d", 0.5, 0, 0.5], ["Ga", "8l", 0, 0.1916, 0.3423]], "relaxed_in": "r²SCAN", "starting_structure": "a calculated one, made by putting other elements into a structure from the Materials Project or the Crystallography Open Database and relaxing it with the learned potential PET-OMat"}, "ground_state": {"method": "r²SCAN", "program": "dft", "energy_above_hull_meV_per_atom": 7, "magnetic_order": "none"}, "notes_on_the_results": {"notes": ["The plasma frequency is 5.37 eV along a, 5.22 along c and 4.29 along b, with a root mean square of 4.98. On their own k-mesh, these sums have 0.31 states per eV and atom at the Fermi level.", "The resistivity times λ is 12.6 × 10⁻¹⁶ Ω m² along a, 14.6 along c and 19.1 along b, with a harmonic mean of 15.0."]}, "run_times": {"this_property": ["r²SCAN single point with band energies (8 atoms, 320 k-points, bands at 98 k-points): 20 s on 4 vCPUs (AMD EPYC).", "r²SCAN single point with band energies, 2 runs (8 atoms, 320 k-points): 13 s (bands at 268 k-points) and 14 s (bands at 320 k-points) on 16 vCPUs (AMD EPYC).", "BoltzTraP2, band interpolation and Boltzmann transport, 2 runs (8 atoms, 5 bands): 8 s (98 irreducible k-points) and 8 s (268 irreducible k-points) on 4 vCPUs (Intel Xeon).", "Together these used 9.6 vCPU-minutes."]}}